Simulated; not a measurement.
{"formula": "SrIrO3", "space_group": "Pnma", "property": "thermal expansion", "method": {"name": "the quasi-harmonic approximation to first order (Grüneisen's relation), by finite displacements in r²SCAN", "program": "The DFT code for the forces and stresses, with our own scripts for the phonons and their sums", "known_error": "In our test of r²SCAN on 24 metals, mostly elements, the mean coefficient near 300 K was typically 10% from the measured one, and nine in ten were within 27%, while along an axis r²SCAN and PBEsol differed by up to 7 × 10⁻⁶/K in seven metals, and by 17 in a layered one."}, "notes": ["The phonons are frozen waves at one special wavevector, in a supercell of 40 atoms, with the crystal pulled and pushed by up to 0.8%.", "The modes and the stiffness are kept as at 0 K, so above 300 K a real crystal's coefficient usually rises further than these do.", "The full quasi-harmonic approximation, which lets the crystal soften as it swells and here, as a simplification, takes each frequency as a straight line in the strain, is no surer than the first order.", "In our test, a finer set of wavevectors typically moved the Grüneisen parameter of a group of modes by under 0.1, but by up to 0.4, and its mean frequency by up to 6%.", "The listed modes are at the volume of 0 K, and their Grüneisen parameters are for pressure from all sides. A single mode's is less sure than a group's, above all at a low frequency.", "In a metal the axes are much less sure than their mean.", "Left out are defects, melting and other changes of phase, and any anharmonicity beyond the modes' shift with strain.", "The spins are held in their order of 0 K at every temperature, so the change of volume as that order is lost, as in Invar, is left out too, as is their heat capacity.", "Heat's excitation of an ion's low-lying d or f levels isn't calculated, so where such levels are unequally filled the axes can be far off.", "In our test of r²SCAN on magnetic metals, the mean coefficient was 1% too high for Fe, 18% too high for Co, 19% too low for Ni (against values from memory), and 2.4 times the measured one for Cr, which is near its Néel point.", "A mean coefficient is over the directions, and at one temperature unless a range is named. The bulk moduli are Reuss's bound. Those at 0 and 300 K are the static lattice's at those temperatures' volumes, so they have only the softening that comes from swelling. The modes are grouped by frequency, and their Grüneisen parameters are weighted by heat capacity. Those, the thermal pressures and any compliances are at the volume of 0 K with zero-point motion, and the mean coefficient is the thermal pressure over three times the modulus there.", "Wavevectors q are in the reciprocal axes of the conventional cell.", "The values leave out spin–orbit coupling.", "The remaining notes are on the crystal's structure and ground state.", "A real form can lie above another if it is made at high pressure or temperature. DFT can also misrank two forms, as r²SCAN puts rutile above anatase, and hcp Co above bcc.", "Without a U, r²SCAN can turn an insulating oxide or halide with moments into a metal.", "r²SCAN can give a metal moments that are too large, or that the real one lacks, and can choose the wrong order."], "caution": "Some of these results are doubtful; see the notes after them.", "structure": {"cell": {"a": 5.594, "b": 7.883, "c": 5.581}, "sites": [["Sr", "4c", 0.0381, 0.25, 0.4932], ["Ir", "4a", 0, 0, 0], ["O", "4c", 0.4874, 0.25, 0.5751], ["O", "8d", 0.208, 0.5385, 0.7078]], "relaxed_in": "r²SCAN", "starting_structure": "a calculated one from the Materials Project"}, "values": {"mean_linear_expansion_at_300_K_1e-6_per_K": 6.6, "expansion_by_axis_at_300_K_1e-6_per_K": {"a": -8.3, "b": 10.2, "c": 18.0}, "thermal_pressure_by_axis_at_300_K_MPa_per_K": {"a": 2.5, "b": 4.4, "c": 4.6}, "compliances_at_0_K_per_TPa": {"S11": 8.85, "S22": 4.61, "S33": 7.95, "S12": -1.55, "S13": -5.08, "S23": -1.37}, "mean_linear_expansion_by_temperature_1e-6_per_K": {"100 K": 2.8, "200 K": 5.2, "300 K": 6.6, "400 K": 7.4, "500 K": 7.8, "700 K": 8.1, "1000 K": null, "1300 K": null}, "mean_linear_expansion_from_300_to_1000_K_1e-6_per_K": null, "fully_quasi_harmonic_expansion_at_300_K_1e-6_per_K": 6.9, "electrons_part_of_expansion_1e-6_per_K": -0.1, "mean_gruneisen_parameter_at_300_K": 1.3, "mean_frequency_by_third_of_the_modes_cm-1": {"lowest": 125, "middle": 250, "highest": 500}, "gruneisen_parameter_by_third_of_the_modes": {"lowest": 1.2, "middle": 1.0, "highest": 2.0}, "part_of_mean_expansion_by_third_of_the_modes_1e-6_per_K": {"lowest": 2.3, "middle": 1.7, "highest": 2.6}, "thermal_pressure_at_300_K_MPa_per_K": 3.7, "zero_point_swelling_percent_of_volume": 0.66, "volume_at_300_K_Å3_per_atom": 12.43, "density_at_300_K_g_per_cm3": 8.76, "static_bulk_modulus_GPa": 189, "bulk_modulus_at_0_K_GPa": 184, "bulk_modulus_at_300_K_GPa": 182, "heat_capacity_at_constant_pressure_at_300_K_J_per_K_mol_atoms": 21.1, "specific_heat_at_300_K_J_per_g_K": 0.322, "electrons_part_of_heat_capacity_J_per_K_mol_atoms": 0.3, "calculated_wavevectors": [{"at": "q = (1/2, 1/2, 0)", "modes_as_cm-1_and_gruneisen_parameter": [[75, 0.6], [75, 0.6], [75, 0.6], [75, 0.6], [95, 1.6], [95, 1.6], [95, 1.6], [95, 1.6], [117, 1.2], [117, 1.2], [117, 1.2], [117, 1.2], [166, 1.4], [166, 1.4], [166, 1.4], [166, 1.4], [170, 1.25], [170, 1.25], [170, 1.25], [170, 1.25], [178, 1.42], [178, 1.42], [178, 1.42], [178, 1.42], [191, 1.05], [191, 1.05], [191, 1.05], [191, 1.05], [229, 0.47], [229, 0.47], [229, 0.47], [229, 0.47], [283, 0.51], [283, 0.51], [283, 0.51], [283, 0.51], [371, 1.43], [371, 1.43], [371, 1.43], [371, 1.43], [385, 1.35], [385, 1.35], [385, 1.35], [385, 1.35], [416, 1.28], [416, 1.28], [416, 1.28], [416, 1.28], [547, 2.78], [547, 2.78], [547, 2.78], [547, 2.78], [573, 2.64], [573, 2.64], [573, 2.64], [573, 2.64], [581, 2.66], [581, 2.66], [581, 2.66], [581, 2.66]]}]}, "measured": ["Measured: bulk modulus 187.1 GPa."], "ground_state": {"method": "r²SCAN", "program": "dft", "energy_above_hull_meV_per_atom": 50, "magnetic_order": "ferromagnetic"}, "notes_on_the_results": {"notes": ["The wavevectors were chosen by the learned potential PET-OMat, which gives 6.4 × 10⁻⁶/K for the mean coefficient at 300 K, on a structure that the potential relaxed and DFT didn't. To judge by it, this set may miss the mean coefficient by 0.1 × 10⁻⁶/K, and an axis by 3.8.", "By 1000 K its length along an axis has changed by over 1.7%, beyond which this first-order theory isn't trusted. At face value, and if the crystal stays solid, its mean coefficients in 10⁻⁶/K are 8.3 at 1000 K, 8.4 at 1300 K and an average of 7.9 from 300 to 1000 K, none of which is counted as a result.", "No mode at these wavevectors has a negative Grüneisen parameter.", "In DFT the crystal has no imaginary mode at the wavevectors that were calculated for these numbers, near the volume that zero-point motion gives it. The electrons are smeared by 0.25 eV, which can hide an instability that comes from states near the Fermi level. The crystal is stable throughout the zone in the learned potential PET-OMat, on a structure that the potential relaxed and DFT didn't.", "A separate calculation of its harmonic spectrum, by frozen waves, found no imaginary mode at its own wavevectors.", "The remaining notes are on the crystal's structure and ground state.", "The crystal lies 50 meV per atom above another structure of this formula, one built by analogy with a form of CaIrO₃, in space group Cmcm.", "The moments vanish in a run with spin–orbit coupling, so the magnetic order that is given may exist only without it."]}, "run_times": {"this_property": ["The learned potential PET-OMat, relaxation, and quasi-harmonic phonons in supercells (20-atom unit cell): 3.3 min on 4 vCPUs (AMD EPYC).", "r²SCAN single point, 78 runs (spin-polarised): from 14 s (20 atoms, 150 k-points) to 2.7 min (40 atoms, 54 k-points) on 16 vCPUs, summing to 85 min.", "Together these used 23 vCPU-hours."]}}